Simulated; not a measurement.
{"formula": "Ca3MgPt3", "space_group": "Cmcm", "property": "electric field gradients and quadrupole couplings", "method": {"name": "r²SCAN", "program": "dft", "known_error": "These runs use's own PAW data, which differ from the ground state's."}, "notes": ["The gradients are for atoms at rest. Vzz is the tensor's principal value of largest size. A coupling is the size of eQVzz/h, for the isotope's tabulated quadrupole moment Q (Stone, IAEA, INDC(NDS)-0833, 2021). A site's number counts its element's sites in the structure's order.", "Spin–orbit coupling is left out, which can move the gradients at and beside Pt. In our tests it moved some heavy elements' by next to nothing, and Bi's in Bi₂Se₃ by over half."], "caution": "Some of these results are doubtful; see the notes after them.", "values": {"sites": {"Ca1": {"Vzz_1e21_V_per_m2": 0.54, "asymmetry": 0.24, "isotope": "43Ca", "quadrupole_coupling_size_MHz": 0.535, "highest_NQR_line_MHz": 0.114}, "Ca2": {"Vzz_1e21_V_per_m2": 2.62, "asymmetry": 0.52, "isotope": "43Ca", "quadrupole_coupling_size_MHz": 2.58, "highest_NQR_line_MHz": 0.538}, "Mg": {"Vzz_1e21_V_per_m2": 3.3, "asymmetry": 0.69, "isotope": "25Mg", "quadrupole_coupling_size_MHz": 15.9, "highest_NQR_line_MHz": 4.43}, "Pt1": {"Vzz_1e21_V_per_m2": -29.8, "asymmetry": 0.71, "Vzz_axis": "along c"}, "Pt2": {"Vzz_1e21_V_per_m2": -27.5, "asymmetry": 0.33, "Vzz_axis": "towards a neighbouring Pt"}}}, "structure": {"cell": {"a": 4.284, "b": 10.453, "c": 14.023}, "sites": [["Ca", "4c", 0, 0.0131, 0.25], ["Ca", "8f", 0, 0.2943, 0.1073], ["Mg", "4a", 0, 0, 0], ["Pt", "4c", 0, 0.7189, 0.25], ["Pt", "8f", 0, 0.4146, 0.5878]], "relaxed_in": "r²SCAN", "starting_structure": "a calculated one from the Alexandria database"}, "ground_state": {"method": "r²SCAN", "program": "dft", "energy_above_hull_meV_per_atom": 0, "magnetic_order": "none"}, "notes_on_the_results": {"notes": ["By Löwdin's projections in the DFT code, Pt1's d orbitals hold 9.17 electrons, and dxy + dx²−y² − (dxz + dyz)/2 − dz² is +0.10, with z along the axis of Vzz; Pt2's d orbitals hold 9.28 electrons, and dxy + dx²−y² − (dxz + dyz)/2 − dz² is +0.10, with z along the axis of Vzz. These counts move charge from anions to cations, so they compare only between sites with like neighbours, and to about 0.03 electron. A positive imbalance makes Vzz more positive, but uneven p orbitals, which aren't counted, often outweigh it.", "The gradient at Pt1 and Pt2 is what is left of large parts that cancel.", "At Ca1, Ca2 and Mg, a coarser mesh of k-points may change the gradient by up to a quarter, or by 0.04 × 10²¹ V/m² where it is small.", "We haven't compared a gradient at Pt1 and Pt2 with measurement, so the known error doesn't cover it."]}, "run_times": {"this_property": ["r²SCAN single point with electric field gradients (14 atoms, 648 k-points): 2.0 min on 4 vCPUs (Intel Xeon).", "r²SCAN single point with electric field gradients on a coarser k-mesh as a check (14 atoms, 288 k-points): 40 s on 4 vCPUs (Intel Xeon).", "r²SCAN single point (14 atoms, 288 k-points): 17 s on 16 vCPUs (AMD EPYC).", "Together these used 15 vCPU-minutes."]}}